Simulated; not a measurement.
{"formula": "Ti2RhGa", "space_group": "P4/mmm", "property": "electric field gradients and quadrupole couplings", "method": {"name": "r²SCAN", "program": "dft", "known_error": "In our tests on 74 crystals, none a known magnet or with a U, 83 quadrupole couplings lay typically 10% from the measured ones, but small ones can be far off, and in four salts with nearly degenerate d orbitals Fe's Mössbauer splittings were mostly 1.6 to 3 times too large."}, "notes": ["The gradients are for atoms at rest. Vzz is the tensor's principal value of largest size. A coupling is the size of eQVzz/h, for the isotope's tabulated quadrupole moment Q (Stone, IAEA, INDC(NDS)-0833, 2021).", "The gradients are those of the magnetic state, whose order, uneven filling of the orbitals or slight distortion can give a site a gradient or an asymmetry that the structure's symmetry forbids. Where it makes a site's atoms differ, the largest is given. An NQR line leaves out the hyperfine field of that order, which would split it.", "The remaining notes are on the crystal's structure and ground state.", "r²SCAN can give a metal moments that are too large, or that the real one lacks, and can choose the wrong order."], "caution": "Some of these results are doubtful; see the notes after them.", "values": {"sites": {"Ti": {"Vzz_1e21_V_per_m2": -2.0, "asymmetry": 0.56, "isotope": "49Ti", "quadrupole_coupling_size_MHz": 11.9, "highest_NQR_line_MHz": 2.48}, "Rh": {"Vzz_1e21_V_per_m2": 0.36, "asymmetry": 0.0}, "Ga": {"Vzz_1e21_V_per_m2": -3.55, "asymmetry": 0.0, "Vzz_axis": "along c", "isotope": "69Ga", "quadrupole_coupling_size_MHz": 14.7, "highest_NQR_line_MHz": 7.35}}}, "structure": {"cell": {"a": 4.019, "c": 3.744}, "sites": [["Ti", "2e", 0, 0.5, 0.5], ["Rh", "1a", 0, 0, 0], ["Ga", "1c", 0.5, 0.5, 0]], "relaxed_in": "r²SCAN", "starting_structure": "a calculated one from the Alexandria database"}, "ground_state": {"method": "r²SCAN", "program": "dft", "energy_above_hull_meV_per_atom": 67, "magnetic_order": "ferromagnetic", "kind_of_order_is_decided_in_this_method": false}, "notes_on_the_results": {"notes": ["By Löwdin's projections, Ga's p orbital along the axis of Vzz holds 0.93 electrons, and the two across it 0.91 each on average. These counts move charge from anions to cations, so they compare only between sites with like neighbours, and to about 0.03 electron. In our tests an imbalance of under 0.2 electron followed the gradient poorly.", "At Ti and Rh, a coarser mesh of k-points may change the gradient by up to a quarter, or by 0.04 × 10²¹ V/m² where it is small.", "The remaining notes are on the crystal's structure and ground state.", "The magnetic order is undecided, since the lowest states are too close to rank with confidence."]}, "run_times": {"this_property": ["r²SCAN single point with electric field gradients, 2 runs (4 atoms, spin-polarised): 39 s (6,400 k-points) and 46 s (16,464 k-points) on 16 vCPUs (AMD EPYC).", "r²SCAN single point (4 atoms, 3,456 k-points, spin-polarised): 68 s on 4 vCPUs (AMD EPYC).", "Together these used 27 vCPU-minutes."]}}